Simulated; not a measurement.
{"formula": "Cr2Se3S", "space_group": "P3m1", "property": "electronic permittivity and Born charges", "method": {"name": "HSE06 perturbation theory, with the ions held, on the structure from r²SCAN+rVV10, in its magnetic order and averaged over that order's domains", "program": "dft", "known_error": "In our tests of HSE06 on 15 magnetic insulators, beside four in which it gave no value or didn't finish, the electronic permittivity was typically 6% from the measured one, and no crystal's mean error was much over 10%, except in two compounds of Eu, whose values were 20 and 51% too high, but no tested crystal was made of layers or chains."}, "notes": ["The indices and the reflectance, at normal incidence, hold well below the gap and above the vibrations, and the polarisability is by Clausius and Mossotti's relation. A single permittivity is a mean over directions, and the single index and the reflectance follow from the mean electronic permittivity. The principal indices are listed lowest first, and the birefringence is their spread.", "Tensors have x along a and y in the plane of a and b, and a Born tensor is that of the atom at its site's listed position, with a row for each direction of the field. An element's sites are numbered in the structure's order.", "The structure's stability wasn't tested in HSE06.", "The remaining notes are on the crystal's structure and ground state.", "r²SCAN+rVV10 can choose the wrong magnetic order, or give one to a crystal that really has none."], "caution": "Some of these results are doubtful; see the notes after them.", "structure": {"cell": {"a": 3.259, "c": 12.705}, "sites": [["Cr", "1a", 0, 0, 0], ["Cr", "1a", 0, 0, 0.4841], ["Se", "1b", "1/3", "2/3", 0.1244], ["Se", "1b", "1/3", "2/3", 0.8756], ["Se", "1c", "2/3", "1/3", 0.6109], ["S", "1c", "2/3", "1/3", 0.3748]], "relaxed_in": "r²SCAN+rVV10", "starting_structure": "a calculated one from the Open Quantum Materials Database"}, "values": {"electronic_permittivity": 27.5, "refractive_index": 5.24, "principal_refractive_indices": [2.716, 6.123, 6.123], "birefringence": 3.408, "reflectance_below_the_gap": 0.462, "electronic_polarisability_Å3_per_formula_unit": 25.1, "electronic_permittivity_tensor": [[37.5, 0, 0], [0, 37.5, 0], [0, 0, 7.37]], "born_charges_e": [{"site": "Cr1", "mean": -1.73, "tensor": [[-2.35, 0, 0], [0, -2.35, 0], [0, 0, -0.49]]}, {"site": "Cr2", "mean": -1.21, "tensor": [[-1.61, 0, 0], [0, -1.61, 0], [0, 0, -0.41]]}, {"site": "Se1", "mean": 0.9, "tensor": [[1.22, 0, 0], [0, 1.22, 0], [0, 0, 0.27]]}, {"site": "Se2", "mean": 0.8, "tensor": [[1.13, 0, 0], [0, 1.13, 0], [0, 0, 0.14]]}, {"site": "Se3", "mean": 0.97, "tensor": [[1.24, 0, 0], [0, 1.24, 0], [0, 0, 0.43]]}, {"site": "S", "mean": 0.27, "tensor": [[0.37, 0, 0], [0, 0.37, 0], [0, 0, 0.06]]}]}, "ground_state": {"method": "r²SCAN+rVV10", "program": "dft", "energy_above_hull_meV_per_atom": 182, "magnetic_order": "antiferromagnetic"}, "notes_on_the_results": {"notes": ["Those differ slightly, which adds to the error of any difference between the runs, and can by itself fail a check.", "The field's first k-mesh was too coarse, so HSE06's response is from a finer one.", "Where the gap without exact exchange is narrow or closed, as it is here, HSE06's electronic permittivity can be far off.", "The remaining notes are on the crystal's structure and ground state.", "A non-collinear magnetic order, of which none was calculated, is likely to be lower.", "In its magnetic order, a distortion strains the crystal by up to 0.8% and shifts atoms by up to 0.02 Å, which is averaged out in the structure that is given.", "Calculated moments can open a gap as narrow as this crystal's in one that is really a metal, as r²SCAN's do in TaSe₂, though a real gap may also be wider."]}, "run_times": {"this_property": ["HSE06 single point (24 atoms, 25 k-points, spin-polarised): 2.0 min on 16 vCPUs (AMD EPYC).", "HSE06 DFPT permittivity and Born charges with their ground state (24 atoms, 25 k-points, spin-polarised): 2.5 h on 32 vCPUs (AMD EPYC).", "PBEsol+U single point, 10 runs (24 atoms, spin-polarised): from 18 s (12 k-points, light settings) to 1.9 min (25 k-points) on 4 vCPUs, summing to 6.8 min.", "PBEsol+U single point (24 atoms, 192 k-points, spin-polarised): 1.8 min on 16 vCPUs (Intel Xeon).", "PBEsol+U search for the lowest filling of the orbitals, 2 runs (24 atoms, 9 k-points, spin-polarised, light settings): 44 to 46 s each on 4 vCPUs (Intel Xeon).", "PBEsol+U single point with band energies, 2 runs (24 atoms, 192 k-points, spin-polarised): 86 s (bands at 25 k-points) and 2.5 min (bands at 140 k-points) on 16 vCPUs (Intel Xeon).", "HSE06 DFPT permittivity and Born charges with their ground state (24 atoms, 72 k-points, further k-points of its own for the field's response, spin-polarised): 2.5 h on 32 vCPUs (Intel Xeon).", "Together these used 162 vCPU-hours."]}}